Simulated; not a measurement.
{"formula": "Ba2MgWO6", "space_group": "Fm-3m", "property": "the electronic and static permittivities, Born charges and optical vibrations at Γ", "method": {"name": "the dielectric response, starting from the crystal as relaxed in BLYP", "program": "our DFT code", "run_in": "BLYP", "as_run": ["Our DFT code calculated the response to a field and the vibrations at Γ by perturbation theory in BLYP, for the relaxed crystal."], "by_quantity": ["birefringence: BLYP, of the electrons alone, at long wavelengths; in size", "refractive index: BLYP, of the electrons alone, at long wavelengths"], "in_general": "Perturbation theory gives the electronic permittivity and, except in most magnets, the Born charges. Where it can't take the ground state's functional, another stands in. Harmonic vibrations give the ions' part. Against measurements, r²SCAN's electronic permittivity was typically 5% off (HSE06's 2%), at worst 31% high or 66% low, and the top frequency 3%. Across 120 crystals, r²SCAN's static permittivity was typically 4% off below 20, and 21% above. Our DFT code gives the electrons' response and force constants. A repeat uses VASP. Our own scripts take slopes where runs give only forces or Berry phases, impose symmetry and sum rules, find the modes, and apply Gonze and Lee's formulas."}, "notes": ["Our DFT code calculated the response to a field and the vibrations at Γ by perturbation theory in BLYP, for the relaxed crystal."], "values": {"electronic_permittivity": 4.38, "static_permittivity": 27.6, "refractive_index": 2.094, "birefringence": 0, "lowest_optical_vibration_at_Γ_in_cm⁻¹": 111, "highest_vibration_at_Γ_without_the_longitudinal_shift_in_cm⁻¹": 753, "highest_vibration_at_Γ_with_the_longitudinal_shift_in_cm⁻¹": 753}, "structure": {"cell": {"a": 8.267}, "sites": [["Ba", "8c", 0.25, 0.25, 0.25], ["Mg", "4a", 0, 0, 0], ["W", "4b", 0.5, 0.5, 0.5], ["O", "24e", 0.2627, 0, 0]], "relaxed_in": "BLYP", "starting_structure": "a measured one from the Crystallography Open Database"}, "notes_on_the_results": {"notes": ["Electronic permittivity ε∞, with the ions held: 4.38. Well below the gap and above the vibrations, the mean gives a refractive index of 2.094.", "Born charges in e, as means over directions: Ba +2.78, Mg +2.96, W +6.39, O −2.49 (principal values −3.69, −1.88 and −1.88).", "Static permittivity, with the ions free and the cell held: 27.6. Of the 23.2 that the ions add to the mean, 10.6 comes from the vibration at 117 cm⁻¹ (kinetic energy 51% Ba, 27% W and 21% O), 9.97 from that at 244 cm⁻¹ (71% Mg and 25% O) and 1.91 from that at 306 cm⁻¹ (42% O, 35% W and 23% Mg). The polar vibrations' mean frequency, weighted by what each adds and taken over inverse squares, is 155 cm⁻¹.", "Optical vibrations at Γ, without the longitudinal shift, in cm⁻¹: 111 (×3), 115 (×3), 117* (×3), 244* (×3), 253 (×3), 306* (×3), 419 (×3), 500 (×2), 549* (×3), 753. Those marked * are infrared-active. The lowest one's kinetic energy is 100% Ba, and the highest one's 100% O. With the field that a long polar wave brings, the polar vibrations reach 651 cm⁻¹ at most, so the highest frequency is still the 753 of one that isn't polar."]}, "run_times": {"this_calculation": ["Our DFT code, BLYP DFPT Γ-point phonons, permittivity and Born charges with their ground state (10 atoms, 5×5×5 k-mesh): 58 s on 4 vCPUs (AMD EPYC)."]}}